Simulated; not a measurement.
{"formula": "InS", "space_group": "I4/mmm", "property": "surface energy and band edges", "of": {"face": "(2 1 1)", "termination": "S, with In at 0.39 Å beneath it as cut"}, "method": {"name": "r²SCAN on a slab, with HSE06 for the band edges that are marked so", "program": "dft", "known_error": "In our tests on ten faces, ionisation energies were on average 0.4 eV off in HSE06 and 0.8 in r²SCAN, and up to 1.1 and 1.7 too low (MgO), and seven faces' affinities 0.3 and 0.4 eV off on average, and up to 0.9 and 1.2; the surface energy is untested."}, "notes": ["The cut breaks 15.8 In–S (2.83 Å) bonds per nm², for the two new faces together.", "The slab is bare and stoichiometric. A learned potential (PET-OMat) chose its cut and starting positions, from which r²SCAN relaxed it, with its middle held. A reconstruction may have been missed."], "caution": "The crystal's structure or ground state is in some doubt; see the notes after the results.", "values": {"surface_energy_J_per_m2": 0.27, "ionisation_energy_eV": 4.74, "electron_affinity_eV": 4.44, "ionisation_energy_hse06_eV": 4.9, "electron_affinity_hse06_eV": 4.28, "gap_at_face_eV": 0.3, "tensile_surface_stress_averaged_over_directions_N_per_m": 0.4, "outer_atoms_move_out_from_slab_middle_A": {"S": 0.15}}, "structure": {"cell": {"a": 3.981, "c": 11.272}, "sites": [["In", "4e", 0, 0, 0.124], ["S", "4e", 0, 0, 0.3481]], "relaxed_in": "r²SCAN", "starting_structure": "a calculated one from the Materials Cloud three-dimensional crystals database, as copied in the data set Massive Atomic Diversity", "slab": {"atoms": 40, "thickness_A": 17.6, "surface_cell": {"a": 6.3, "b": 8.45, "gamma": 72.6}}}, "ground_state": {"method": "r²SCAN", "program": "dft", "energy_above_hull_meV_per_atom": 44, "magnetic_order": "none"}, "notes_on_the_results": {"notes": ["The remaining notes are on the crystal's structure and ground state.", "The crystal lies 44 meV per atom above another structure of this formula, one built by analogy with a form of InSe, in space group P6_3/mmc.", "Another structure of this formula, a measured one (COD 1540925) in space group Pnnm, lies 39 meV per atom below the crystal.", "In r²SCAN, a gap as narrow as this crystal's is often half the real one, or less."]}, "run_times": {"this_property": ["The learned potential PET-OMat, first guess at the structure, which DFT may not use (4 atoms): 9 s on 4 vCPUs (AMD EPYC).", "The learned potential PET-OMat, screening and relaxations of candidate slabs, 3 runs (at most 128 atoms): from 30 s (1 face) to 2.0 min (13 faces) on 16 vCPUs (AMD EPYC), summing to 3.3 min.", "r²SCAN relaxation in a fixed cell, 6 runs (cell with vacuum): from 13 s (24 atoms, 16 k-points, 4 steps) to 34 s (40 atoms, 12 k-points, 6 steps) on 16 vCPUs (AMD EPYC), summing to 1.8 min.", "r²SCAN single point, 6 runs: from 7 s (4 atoms, 300 k-points) to 24 s (24 atoms, 25 k-points, cell with vacuum) on 4 vCPUs (AMD EPYC), summing to 81 s.", "r²SCAN single point, 5 runs (cell with vacuum): from 10 s (16 atoms, 64 k-points) to 26 s (40 atoms, 20 k-points) on 16 vCPUs (AMD EPYC), summing to 74 s.", "r²SCAN single point with band energies, 3 runs (cell with vacuum): from 20 s (24 atoms, 64 k-points, bands at 32 k-points) to 36 s (40 atoms, 20 k-points, bands at 20 k-points) on 16 vCPUs (AMD EPYC), summing to 82 s.", "r²SCAN single point with band energies (4 atoms, 243 k-points, bands at 1 k-point): 5 s on 4 vCPUs (AMD EPYC).", "HSE06 single point with band energies (4 atoms, 243 k-points, bands at 4 k-points): 13 s on 16 vCPUs (AMD EPYC).", "HSE06 single point, 2 runs (cell with vacuum): 2.7 min (24 atoms, 9 k-points) and 7.9 min (28 atoms, 6 k-points) on 16 vCPUs (AMD EPYC).", "Together these used 5.1 vCPU-hours.", "These runs were for 3 cuts of its faces together."]}}